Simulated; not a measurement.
{"formula": "Ta3Te2Se4", "space_group": "P-6m2", "property": "relaxed structure and formation energy", "method": {"name": "r²SCAN+rVV10", "program": "dft", "known_error": "On layered crystals in our tests, it missed measured formation enthalpies by 0.08 eV per atom and volumes by 1.9% on average. Its competing phases and elements may have used one too. Put on one zero, their energies agreed within 0.13 meV per atom in nine of ten, but about one magnetic run in fifty ended in another state."}, "notes": ["A learned potential took the relaxation's first steps, and DFT finished it. No distortion of lower symmetry was looked for, except any that an order of spins or orbitals brings, so the crystal may be unstable against one.", "The values with spin–orbit coupling rest on a further run, with no atom moved and the spins started along c. All the others leave it out.", "The hull is built from a list of measured and predicted phases of these elements, in the same method. Most of those were relaxed by a learned potential and then loosely by DFT, which in a few left the potential's cell as it was.", "In our tests the cohesive energies of 22 transition metals missed by 0.4 eV per atom on average, and a compound carries its elements' errors in proportion.", "The states at the Fermi level are averaged over about 0.1 eV.", "A label such as Ta1 counts that element's sites, in the structure's order.", "The formation energy is relative to bcc Ta, trigonal Te and trigonal Se.", "The magnetic orders were compared without spin–orbit coupling, which is strong on Ta, and can change which is lowest.", "r²SCAN+rVV10 can give a metal moments that are too large, or that the real one lacks, and can choose the wrong order."], "caution": "Some of these results are doubtful; see the notes after them.", "structure": {"cell": {"a": 3.521, "c": 20.684}, "sites": [["Ta", "1a", 0, 0, 0], ["Ta", "2h", "1/3", "2/3", 0.3305], ["Te", "2h", "1/3", "2/3", 0.091], ["Se", "2g", 0, 0, 0.2509], ["Se", "2g", 0, 0, 0.41]], "relaxed_in": "r²SCAN+rVV10", "before_relaxation": {"source": "a calculated one from the Alexandria database", "space_group": "P-6m2", "cell": {"a": 3.529, "c": 21.967}, "sites": [["Ta", "1a", 0, 0, 0], ["Ta", "2h", "1/3", "2/3", 0.3282], ["Te", "2h", "1/3", "2/3", 0.0871], ["Se", "2g", 0, 0, 0.2526], ["Se", "2g", 0, 0, 0.4037]]}}, "values": {"formation_energy_eV_per_atom": -0.728, "energy_above_hull_meV_per_atom": 45, "cohesive_energy_eV_per_atom": 5.26, "band_gap_eV": 0.0, "states_at_fermi_level_per_eV_per_atom": 0.47, "unenhanced_sommerfeld_coefficient_mJ_per_K2_per_mol_of_atoms": 1.12, "density_g_per_cm3": 8.33, "volume_Å3_per_atom": 24.68, "magnetic_order": "ferromagnetic", "kind_of_order_is_decided_in_this_method": false, "net_moment_μB_per_formula_unit": 2.33, "formation_energy_with_spin_orbit_eV_per_atom": -0.727, "band_gap_with_spin_orbit_eV": 0.0, "states_at_fermi_level_with_spin_orbit_per_eV_per_atom": 0.66, "dimensions_of_bonding": 2, "is_polar": false, "nearest_neighbours_Å": {"Ta–Se": 2.61, "Ta–Te": 2.77}, "neighbours": {"Ta1": "6 Te at 2.77 Å and 6 Ta at 3.52 Å [TaTe₆ trigonal prism]", "Ta2": "6 Se (3 at 2.61 and 3 at 2.62 Å) and 6 Ta at 3.52 Å [TaSe₆ trigonal prism]", "Te": "3 Ta at 2.77 Å", "Se1": "3 Ta at 2.62 Å", "Se2": "3 Ta at 2.61 Å"}, "lowest_mixture_of_other_formulas": [{"formula": "TaSe2", "space_group": "P6_3/mmc", "share_of_atoms": 0.5, "formation_energy_eV_per_atom": -0.938, "structure_is_from": "the Materials Project"}, {"formula": "Ta3Te4Se2", "space_group": "Cm", "share_of_atoms": 0.5, "formation_energy_eV_per_atom": -0.598, "structure_is_from": "our own calculations"}], "energy_above_that_mixture_meV_per_atom": 41}, "notes_on_the_results": {"notes": ["Through its 6 Te, Ta1 shares edges with 6 Ta. Through its 6 Se, Ta2 shares edges with 6 Ta.", "The strongest bonds, judged by their lengths, form layers, and the shortest contact between those is Se–Se at 3.72 Å.", "The crystal lies 45 meV per atom above another structure of this formula, one from our own calculations in space group C2/m. That structure has a formation energy of −0.772 eV per atom and 23.5 Å³ per atom, and is listed with 9 atoms in its primitive cell. On its own mesh of k-points, that structure's gap is zero in r²SCAN+rVV10.", "The magnetic order is undecided, since the lowest states are too close to rank with confidence.", "Spin–orbit coupling's change in the states at the Fermi level is so large that it may come from a sharp peak in the density of states, and is then unreliable."]}, "run_times": {"relaxation_and_ground_state": ["The learned potential PET-MAD, first guess at the structure, which DFT may not use (9 atoms): 15 s on 4 vCPUs (AMD EPYC).", "r²SCAN+rVV10 single point, 6 runs (9 atoms): from 15 s (200 k-points, light settings) to 38 s (200 k-points, spin-polarised, light settings) on 4 vCPUs (AMD EPYC), summing to 2.8 min.", "r²SCAN+rVV10 single point, 7 runs (spin-polarised, light settings): from 14 s (18 atoms, 100 k-points) to 1.9 min (36 atoms, 72 k-points) on 16 vCPUs (AMD EPYC), summing to 3.9 min.", "r²SCAN+rVV10 relaxation, 6 runs (spin-polarised): from 27 s (9 atoms, 588 k-points, 4 steps) to 87 s (18 atoms, 392 k-points, 5 steps) on 16 vCPUs (AMD EPYC), summing to 4.7 min.", "r²SCAN+rVV10 single point with band energies (9 atoms, 784 k-points, bands at 135 k-points, spin-polarised): 42 s on 16 vCPUs (AMD EPYC).", "r²SCAN+rVV10 single point with density of states (9 atoms, 128 k-points, 1,024-point k-mesh for the density of states, spin-polarised): 19 s on 16 vCPUs (AMD EPYC).", "r²SCAN+rVV10+SOC single point with density of states (9 atoms, 128 k-points, 1,024-point k-mesh for the density of states): 4.8 min on 16 vCPUs (AMD EPYC).", "Together these used 4.0 vCPU-hours."]}}